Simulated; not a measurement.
{"formula": "Ti6CrRu5", "space_group": "Immm", "property": "orbital make-up of the electronic states", "method": {"name": "r²SCAN, with Löwdin's projections of the states", "program": "our DFT code", "known_error": "In our tests on 61 crystals, our DFT code and VASP agreed within 0.05 eV on a centre and 1 point on a share nine times in ten, but another choice of orbitals often changes a share by 10 to 60% of itself, and typically moves a centre by 0.1 eV, or by 0.3 for an early metal's d and 0.7 for a metal's p."}, "notes": ["Our DFT code projects the states on free atoms' orbitals, made orthogonal by Löwdin's method, and our own script averages over energy, so counts and shares are approximate.", "A shell's centre is the mean energy of the middle 80% of its filled states, over all its element's atoms, and its marks are the means around their 10% and 90% points. Its count includes its share of the bonds, so a formally empty shell has one too.", "Energies are from the Fermi level, and states are counted down to −12 eV, or −17 for Ti 3d and Cr 3d. A shell may have gaps between its marks, so its centre is a mean and needn't be a level. Weight in a distant band can pull a mark far out, and the centre too.", "Densities of states are of both spins, and are converged to about 5%, except beside narrow peaks and in dips. Those at the Fermi level are averaged over about 0.1 eV, so beside a steep edge they take in its tail.", "The rest of the states lies in shells that aren't named, such as most elements' outer s, or in no orbital, as between the atoms. Most metals' empty p shells aren't projected on, so their neighbours' counts and shares take in part of that weight.", "The remaining notes are on the crystal's structure and ground state.", "r²SCAN puts the magnetic metals Cr, Fe and Co too low in energy beside many of their compounds, so one that has been made can seem unstable, most of all where that element is among its competing phases.", "r²SCAN can give a metal moments that are too large, or that the real one lacks, and can choose the wrong order."], "values": {"filled_shells": {"Ti 3d": {"electrons_per_atom": 2.8, "centre_eV": -2.4, "lower_mark_eV": -4.3, "upper_mark_eV": -0.6}, "Cr 3d": {"electrons_per_atom": 5.1, "centre_eV": -1.86, "lower_mark_eV": -3.5, "upper_mark_eV": -0.4}, "Ru 4d": {"electrons_per_atom": 7.4, "centre_eV": -2.88, "lower_mark_eV": -4.3, "upper_mark_eV": -1.4}}, "states_at_the_fermi_level_per_eV_per_atom": 0.56, "mean_states_per_eV_per_atom_in_ranges_from_the_fermi_level": {"−1.5 to 0 eV": 0.74, "−0.3 to 0 eV": 0.55, "0 to 0.3 eV": 0.44, "0 to 1.5 eV": 0.97}, "shares_at_the_fermi_level_percent": {"Ti 3d": 45, "Cr 3d": 25, "Ru 4d": 15, "the rest": 15}, "states_at_the_fermi_level_per_eV_per_atom_of_its_element": {"Ti 3d": 0.5, "Cr 3d": 1.7, "Ru 4d": 0.2}}, "structure": {"cell": {"a": 4.341, "b": 6.125, "c": 13.004}, "sites": [["Ti", "4g", 0, 0.2501, 0], ["Ti", "8l", 0, 0.2498, 0.333], ["Cr", "2b", 0, 0.5, 0.5], ["Ru", "2c", 0.5, 0.5, 0], ["Ru", "4i", 0, 0, 0.1652], ["Ru", "4j", 0.5, 0, 0.333]], "relaxed_in": "r²SCAN", "starting_structure": "a calculated one from the Alexandria database"}, "ground_state": {"method": "r²SCAN", "program": "our DFT code", "energy_above_hull_meV_per_atom": 22, "magnetic_order": "ferromagnetic"}, "notes_on_the_results": {"notes": ["Within 1.5 eV of the Fermi level the density of states, per eV and atom and averaged over about 0.1 eV, is highest (2.36) at +1.30 eV. Within 1.5 eV of the Fermi level it is lowest (0.30) at +0.55 eV."]}, "run_times": {"this_property": ["Our DFT code, r²SCAN single point with density of states (12 atoms, 9×9×9 k-mesh, 16×16×16 k-mesh for the density of states, spin-polarised): 2.3 min on 16 vCPUs (AMD EPYC)."]}}